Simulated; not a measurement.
{"formula": "TiVMoMn", "space_group": "P4mm", "property": "relaxed structure and formation energy", "method": {"name": "r²SCAN", "program": "dft", "known_error": "On magnetic metals in our tests, it missed measured formation enthalpies by 0.08 eV per atom and volumes by 2% on average. Its competing phases and elements may have used any of our builds. Put on one zero, their energies agreed within 0.13 meV per atom in nine of ten, but about one magnetic run in fifty ended in another state."}, "notes": ["A learned potential took the relaxation's first steps, and DFT finished it. No distortion of lower symmetry was looked for, except any that an order of spins or orbitals brings, so the crystal may be unstable against one.", "The hull is built from a list of measured and predicted phases of these elements, in the same method. Most of those were relaxed by a learned potential and then loosely by DFT, which in a few left the potential's cell as it was.", "In our tests the cohesive energies of 22 transition metals missed by 0.4 eV per atom on average, and a compound carries its elements' errors in proportion.", "The states at the Fermi level are averaged over about 0.1 eV.", "Our list of phases has no other structure of this formula, so none was compared.", "r²SCAN can give a metal moments that are too large, or that the real one lacks, and can choose the wrong order."], "structure": {"cell": {"a": 3.085, "c": 6.191}, "sites": [["Ti", "1a", 0, 0, 0], ["V", "1a", 0, 0, 0.5076], ["Mo", "1b", 0.5, 0.5, 0.7437], ["Mn", "1b", 0.5, 0.5, 0.2652]], "relaxed_in": "r²SCAN", "before_relaxation": {"source": "a calculated one from the Alexandria database", "space_group": "P4mm", "cell": {"a": 3.01, "c": 6.129}, "sites": [["Ti", "1a", 0, 0, 0], ["V", "1a", 0, 0, 0.4716], ["Mo", "1b", 0.5, 0.5, 0.7261], ["Mn", "1b", 0.5, 0.5, 0.2454]]}}, "values": {"formation_energy_eV_per_atom": -0.097, "energy_above_hull_meV_per_atom": 74, "cohesive_energy_eV_per_atom": 4.65, "band_gap_eV": 0.0, "states_at_fermi_level_per_eV_per_atom": 1.16, "unenhanced_sommerfeld_coefficient_mJ_per_K2_per_mol_of_atoms": 2.74, "density_g_per_cm3": 7.04, "volume_Å3_per_atom": 14.73, "magnetic_order": "antiferromagnetic", "kind_of_order_is_decided_in_this_method": true, "net_moment_μB_per_formula_unit": 0.0, "dimensions_of_bonding": 3, "is_polar": true, "nearest_neighbours_Å": {"V–Mo": 2.63, "V–Mn": 2.65, "Ti–Mo": 2.7}, "neighbours": {"Ti": "4 Mo at 2.70 Å, 4 Mn at 2.73 Å, 2 V at 3.05 and 3.14 Å and 4 Ti at 3.08 Å", "V": "4 Mo at 2.63 Å, 4 Mn at 2.65 Å, 2 Ti at 3.05 and 3.14 Å and 4 V at 3.08 Å", "Mo": "4 V at 2.63 Å, 4 Ti at 2.70 Å, 2 Mn at 2.96 and 3.23 Å and 4 Mo at 3.08 Å", "Mn": "4 V at 2.65 Å, 4 Ti at 2.73 Å, 2 Mo at 2.96 and 3.23 Å and 4 Mn at 3.08 Å"}, "lowest_mixture_of_other_formulas": [{"formula": "VMn", "space_group": "Pm-3m", "share_of_atoms": 0.5, "formation_energy_eV_per_atom": -0.224, "structure_is_from": "the Materials Project"}, {"formula": "Ti3Mo2", "space_group": "R-3m", "share_of_atoms": 0.312, "formation_energy_eV_per_atom": -0.101, "structure_is_by_analogy": true}, {"formula": "TiMo2", "space_group": "I4/mmm", "share_of_atoms": 0.188, "formation_energy_eV_per_atom": -0.147, "structure_is_from": "OQMD"}], "energy_above_that_mixture_meV_per_atom": 74}, "notes_on_the_results": {"notes": ["The formation energy is relative to ω-Ti (lower in r²SCAN than its usual form), bcc V, bcc Mo and antiferromagnetic δ-Mn (lower in r²SCAN than its usual form)."]}, "run_times": {"relaxation_and_ground_state": ["The learned potential PET-OMat, first guess at the structure, which DFT may not use (4 atoms): 9 s on 4 vCPUs (AMD EPYC).", "r²SCAN single point (4 atoms, 192 k-points, spin-polarised): 35 s on 4 vCPUs (Intel Xeon).", "r²SCAN relaxation (4 atoms, 648 k-points, spin-polarised, 9 steps): 57 s on 4 vCPUs (Intel Xeon).", "r²SCAN relaxation, 4 runs (spin-polarised): from 11 s (8 atoms, 288 k-points, 6 steps) to 26 s (4 atoms, 3,600 k-points, 4 steps) on 16 vCPUs, summing to 69 s.", "r²SCAN single point, 11 runs (spin-polarised, light settings): from 13 s (4 atoms, 512 k-points) to 77 s (16 atoms, 128 k-points) on 4 vCPUs (Intel Xeon), summing to 6.3 min.", "r²SCAN single point (8 atoms, 1,800 k-points, spin-polarised): 12 s on 16 vCPUs (AMD EPYC).", "r²SCAN single point with band energies (8 atoms, 1,800 k-points, bands at 198 k-points, spin-polarised): 31 s on 16 vCPUs (Intel Xeon).", "Together these used 62 vCPU-minutes."]}}